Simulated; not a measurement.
{"formula": "CoTe", "space_group": "R3m", "property": "magnetic ground state among collinear orders", "method": {"name": "r²SCAN", "program": "dft", "known_error": "On metals of V to Ni other than oxides and halides in our tests, it told rightly whether a magnet has a net moment or is an antiferromagnet in 82 of 96, made strong magnets' net moments 14% too large on average, and gave moments to 13 of 22 that have no magnetic order. Its competing phases and elements may have used any of our builds. Put on one zero, their energies agreed within 0.13 meV per atom in nine of ten, but about one magnetic run in fifty ended in another state."}, "notes": ["The moments are spins alone, and a site's is that within a sphere whose radius is about 0.4 of its atom's shortest bond.", "The values with spin–orbit coupling rest on a further run, with no atom moved and the spins started along c. All the others leave it out.", "Plain r²SCAN's moments in the antiferromagnetic metals that we tested were about right where the measured ones are large, but 1 to 2 μB too high where those are about 2 μB or less. Plain r²SCAN also gives moments, small or large, to many metals that have no magnetic order.", "r²SCAN puts the magnetic metals Cr, Fe and Co too low in energy beside many of their compounds, so this crystal's energy above the hull may be too high."], "caution": "Some of these results are doubtful; see the notes after them.", "values": {"magnetic_order": "antiferromagnetic", "kind_of_order_is_decided_in_this_method": false, "net_moment_μB_per_formula_unit": 0.0, "site_moments_μB": {"Co": [1.1, -1.1]}, "with_spin_orbit": {"sizes_of_spin_moments_μB": {"Co": 1.12}}, "without_it_on_the_same_k_points": {"sizes_of_spin_moments_μB": {"Co": 1.09}}, "list_of_orders": [{"order": "parallel spins (0.5 μB on Co)", "energy_meV_per_magnetic_atom": 0}, {"order": "the ground state's order (spins opposed in none of the Co–Co pairs at 2.45 Å, all at 3.60 Å, all at 4.25 Å and none at 4.73 Å)", "energy_meV_per_magnetic_atom": 2.3}, {"order": "spins opposed in none of the Co–Co pairs at 2.45 Å, none at 3.60 Å, 2/3 at 4.25 Å and 2/3 at 4.73 Å (0.3 to 0.7 μB on Co)", "energy_meV_per_magnetic_atom": 3.5}, {"order": "spins opposed in none of the Co–Co pairs at 2.45 Å, half at 3.60 Å, half at 4.25 Å and all at 4.73 Å (0.8 μB on Co)", "energy_meV_per_magnetic_atom": 5.4}, {"order": "spins opposed in all of the Co–Co pairs at 2.45 Å, none at 3.60 Å, none at 4.25 Å and none at 4.73 Å (0.8 μB on only 2/3 of the Co)", "energy_meV_per_magnetic_atom": 19.3}]}, "structure": {"cell": {"a": 10.504, "c": 3.61}, "sites": [["Co", "9b", 0.0785, 0.9215, 0], ["Te", "9b", 0.2185, 0.7815, 0.1491]], "relaxed_in": "r²SCAN", "starting_structure": "a calculated one from the Open Quantum Materials Database"}, "ground_state": {"method": "r²SCAN", "program": "dft", "energy_above_hull_meV_per_atom": 155}, "notes_on_the_results": {"notes": ["By their coarse meshes of k-points, the list's energies can be several meV off.", "Another structure of this formula, one from the Materials Project in space group P6_3/mmc, lies 69 meV per atom below the crystal.", "The magnetic order is undecided, since the lowest states are too close to rank with confidence. One of them has a net moment of 0.3 μB per formula unit, and the values are for another. Spins are parallel out to 2.47 Å, and opposed in all of the Co–Co pairs at 3.61 Å and in all at 4.29 Å. The spins form alternating (001) layers, 1.2 Å apart.", "This is the lowest state found from 17 collinear starts. The list's distances and energies, per Co, are from rougher runs with fewer k-points, on the structure relaxed from parallel spins. With the two compared states relaxed and with the full k-points, this state lies 1.2 meV per Co below parallel spins. The list leaves out further states, from +12.4 up."]}}